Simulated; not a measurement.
{"material": "amorphous Zn₆₃Ga₂₆In₁₁ oxide", "family": "amorphous oxide semiconductors", "design": {"base": "Zn", "second": "In", "second_percent": 11, "third": "Ga", "third_percent": 26, "fourth": null, "fourth_percent": 0}, "nominal_atomic_percent": {"Ga": 11.9, "In": 5.03, "O": 54.23, "Zn": 28.83}, "method": "One cell of this glass, which learned potentials quenched from the melt and DFT then relaxed. One cell's values scatter about the glass's. Springs kept the hot anions from pairing. So fast a quench leaves more disorder than a real glass has, and the composition may really crystallise or unmix. VASP then calculated the cells in r²SCAN+rVV10 at one k-point, without spin. A cell counts as relaxed if no force is over 0.15 eV/Å. A learned potential proposes how the ions follow a strain or a field, and directions in which it slides are pinned. That can leave one cell's modulus a fifth too high. The moduli are Voigt's averages, an upper bound. Neighbours are counted within 1.32 times the cation's usual distance to its three nearest anions, and their means are over the cations. The mean bond length averages each kind of bond's median. The formation energy is from the elements' crystals and molecules, whose runs had their own cutoff and k-meshes, with no correction. The electrons' responses are plain r²SCAN's. ε∞ is from our DFT code, by perturbation theory on a 3×3×3 mesh, with the cells as VASP had relaxed them. The ions' part of κ is VASP's, with Born charges from a finite field at one k-point. The spectrum is VASP's, of independent electrons on a 3×3×3 mesh, with the empty bands raised by HSE06's shift. Tauc's line is fitted where α is 30,000 to 200,000 per cm, and no gap is given where it ends well below the cells' lowest transitions. The index is at 633 nm, from our DFT code's ε∞, with that spectrum's dispersion.", "check_against_measurements": {"summary": "Against measurements on dense films and bulk glasses of oxides and oxynitrides, this method's mean error, and its root-mean-square error in a change, were: density 1% low and 5% (45 cases); Young's modulus 18% low and 21% (29 cases); index 1% high and 3% (34 cases); dielectric constant κ 3% low and 37% (76 cases); Tauc gap 13% low and 23% (31 cases, and 1 with no value). Over amorphous materials of all sorts, they were 1% high and 2% for 50 bond lengths, and 1% high and 13% for 53 coordination numbers. No formation energy or thermal conductivity was compared. Those cases had ε∞ from VASP's finite field at one k-point, so the index and κ with our DFT code's ε∞ haven't been compared with measurements.", "properties": {"density": {"bar": "met", "least_change_taken_as_resolved": "12%"}, "Young's modulus": {"bar": "missed, with an error in a change of 21% (23% among films), against a bar of 11% and 64% for predicting no change", "least_change_taken_as_resolved": "26%"}, "refractive index": {"bar": "missed, with an error in a change of 4.1% among films, against a bar of 3.5% and 19% for predicting no change", "least_change_taken_as_resolved": "7%"}, "dielectric constant κ": {"bar": "missed, with an error in a change of 37% (45% among films), against a bar of 15% and 90% for predicting no change", "least_change_taken_as_resolved": "57%"}, "mean bond length": {"bar": "missed, with an error in a change of 2.7% among films, against a bar of 2% and 22% for predicting no change", "least_change_taken_as_resolved": "4%"}, "mean coordination number": {"bar": "missed, with an error in a change of 13% (15% among films), against a bar of 10% and 69% for predicting no change", "least_change_taken_as_resolved": "17%"}}}, "atoms_in_the_cell": {"Ga": 11, "In": 5, "O": 52, "Zn": 28}, "density_g_per_cm3": 5.619, "youngs_modulus_gpa": 90.273, "mean_coordination": 4.386, "mean_bond_length_angstrom": 1.986, "formation_energy_ev_per_atom": -1.703, "static_dielectric_constant": 13.723, "refractive_index": 2.083, "bulk_modulus_gpa": 109.611, "shear_modulus_gpa": 33.122, "electronic_dielectric_constant": 4.095, "hse06_gap_between_levels_at_gamma_ev": 2.341, "failures": [], "structure_from_the_learned_potential": {"cubic_cell_side_angstrom": 10.599, "positions_angstrom": {"Ga": [[7.849, 0.186, 1.002], [8.556, 5.975, 1.038], [0.454, 10.4, 5.313], [2.493, 8.291, 0.278], [7.069, 0.541, 8.435], [6.892, 5.018, 6.474], [1.521, 5.569, 7.031], [9.926, 10.373, 8.216], [6.426, 5.498, 9.639], [0.559, 7.388, 2.874], [5.83, 9.114, 2.64]], "In": [[3.827, 3.625, 1.372], [4.017, 3.99, 4.787], [4.352, 6.711, 7.036], [9.528, 2.614, 6.503], [9.199, 2.798, 10.16]], "O": [[5.05, 7.468, 2.54], [9.661, 3.386, 4.388], [0.636, 1.505, 6.218], [2.602, 6.449, 0.386], [6.088, 0.235, 5.803], [3.5, 10.085, 7.112], [4.915, 1.897, 1.012], [7.253, 6.832, 0.025], [5.715, 1.763, 8.19], [2.065, 0.608, 1.384], [2.832, 1.583, 9.286], [3.86, 2.069, 5.843], [1.152, 8.978, 9.849], [5.033, 4.83, 6.505], [4.265, 4.978, 2.896], [8.555, 0.697, 7.281], [9.551, 10.046, 1.294], [5.906, 3.001, 4.145], [7.641, 4.972, 2.237], [9.092, 8.969, 9.067], [2.067, 8.31, 2.183], [4.929, 4.444, 10.34], [2.1, 4.789, 5.455], [8.254, 8.449, 6.267], [2.405, 7.199, 7.336], [5.03, 6.747, 9.033], [2.205, 4.61, 8.414], [7.143, 5.713, 4.786], [7.68, 1.204, 10.078], [9.836, 5.236, 10.483], [7.359, 8.949, 3.672], [9.708, 7.368, 1.666], [10.35, 6.053, 6.968], [7.518, 5.974, 7.955], [1.192, 5.695, 2.721], [5.278, 7.966, 5.77], [4.639, 10.432, 3.243], [0.348, 9.441, 6.923], [3.969, 9.277, 10.583], [10.543, 8.336, 4.294], [1.943, 3.619, 0.496], [2.105, 10.564, 4.526], [6.422, 9.396, 8.561], [6.537, 9.527, 0.995], [10.505, 1.073, 9.38], [7.59, 3.337, 6.342], [2.28, 2.963, 3.408], [9.491, 0.25, 4.389], [7.453, 3.923, 9.767], [7.549, 1.192, 2.497], [10.136, 3.48, 8.341], [10.009, 2.396, 1.45]], "Zn": [[0.981, 5.283, 0.722], [4.082, 0.054, 5.178], [2.713, 10.075, 2.775], [3.471, 5.466, 9.527], [6.031, 2.154, 6.055], [9.165, 9.289, 3.078], [3.771, 1.378, 7.717], [5.315, 9.432, 7.006], [7.776, 7.967, 8.101], [0.811, 4.306, 4.042], [7.755, 3.974, 3.95], [7.871, 10.236, 5.418], [3.296, 6.618, 2.353], [5.701, 1.549, 2.842], [6.093, 5.899, 2.825], [5.713, 8.407, 10.203], [0.579, 0.175, 0.294], [5.935, 2.666, 9.976], [9.242, 1.841, 3.149], [3.644, 0.602, 0.113], [2.05, 1.965, 5.048], [1.271, 2.342, 1.844], [10.035, 7.721, 6.124], [7.019, 7.599, 5.015], [1.499, 2.913, 9.078], [2.068, 9.048, 7.906], [9.866, 8.439, 0.07], [9.4, 5.308, 8.51]]}}, "structure_relaxed_by_dft": {"cubic_cell_side_angstrom": 10.576, "positions_angstrom": {"Ga": [[7.85, 0.2, 1.006], [8.521, 5.976, 1.04], [0.458, 10.342, 5.293], [2.499, 8.262, 0.274], [7.053, 0.543, 8.418], [6.873, 5.004, 6.456], [1.501, 5.549, 7.013], [9.907, 10.354, 8.2], [6.397, 5.492, 9.608], [0.561, 7.379, 2.881], [5.817, 9.097, 2.638]], "In": [[3.816, 3.614, 1.367], [4.001, 3.97, 4.776], [4.318, 6.705, 6.99], [9.517, 2.601, 6.486], [9.185, 2.803, 10.135]], "O": [[5.041, 7.448, 2.516], [9.655, 3.381, 4.391], [0.641, 1.483, 6.22], [2.606, 6.419, 0.379], [6.073, 0.232, 5.804], [3.494, 10.055, 7.099], [4.914, 1.893, 1.014], [7.221, 6.842, 0.018], [5.693, 1.768, 8.182], [2.076, 0.617, 1.377], [2.81, 1.551, 9.265], [3.849, 2.068, 5.83], [1.143, 8.949, 9.829], [5.012, 4.824, 6.486], [4.255, 4.959, 2.897], [8.537, 0.699, 7.256], [9.561, 10.041, 1.295], [5.895, 3.007, 4.143], [7.615, 4.942, 2.224], [9.069, 8.95, 9.059], [2.062, 8.293, 2.175], [4.921, 4.432, 10.322], [2.107, 4.81, 5.423], [8.233, 8.439, 6.261], [2.375, 7.189, 7.306], [4.997, 6.73, 8.987], [2.197, 4.571, 8.381], [7.123, 5.708, 4.761], [7.672, 1.22, 10.058], [9.814, 5.264, 10.455], [7.347, 8.943, 3.676], [9.655, 7.373, 1.704], [10.3, 6.015, 6.932], [7.49, 5.971, 7.935], [1.19, 5.68, 2.708], [5.238, 7.971, 5.732], [4.631, 10.418, 3.241], [0.345, 9.406, 6.92], [3.977, 9.252, 10.562], [10.541, 8.34, 4.31], [1.941, 3.61, 0.481], [2.113, 10.524, 4.512], [6.409, 9.374, 8.569], [6.54, 9.517, 0.998], [10.489, 1.089, 9.362], [7.581, 3.324, 6.334], [2.281, 2.955, 3.396], [9.477, 0.256, 4.376], [7.45, 3.932, 9.754], [7.543, 1.212, 2.503], [10.116, 3.478, 8.316], [9.981, 2.443, 1.45]], "Zn": [[0.977, 5.268, 0.708], [4.074, 0.024, 5.171], [2.72, 10.055, 2.759], [3.46, 5.436, 9.486], [6.012, 2.152, 6.047], [9.145, 9.261, 3.066], [3.76, 1.38, 7.695], [5.311, 9.406, 7.019], [7.753, 7.951, 8.091], [0.809, 4.296, 4.028], [7.749, 3.96, 3.94], [7.855, 10.224, 5.397], [3.286, 6.59, 2.351], [5.693, 1.552, 2.85], [6.068, 5.868, 2.846], [5.717, 8.367, 10.205], [0.611, 0.165, 0.276], [5.934, 2.663, 9.966], [9.247, 1.837, 3.145], [3.663, 0.598, 0.109], [2.039, 1.939, 5.028], [1.263, 2.336, 1.835], [10.012, 7.705, 6.131], [7.003, 7.591, 5.012], [1.468, 2.875, 9.048], [2.061, 9.034, 7.901], [9.849, 8.415, 0.079], [9.36, 5.302, 8.495]]}}, "run_times": ["r²SCAN response to a field in our DFT code, 4 runs (96 to 103 atoms): 26 to 35 s each on one H100."]}